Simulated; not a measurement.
{"property": "hyperfine couplings of a paramagnetic defect, as ESR and ENDOR would see them", "host": "crystalline InGaZnO₄, with Ga and Zn ordered in rows", "formula": "InGaZnO4", "defect": "a vacancy of Zn", "symbol": "v_Zn", "charge": -1, "spin_S": "1/2", "method": "Every coupling is calculated by DFT, and not measured, in the plane-wave PAW program VASP 6.6.1 (a patched build), with the tensors as in Szász, Hornos, Marsman and Gali (Phys. Rev. B 88, 075202). Each is under its method's name: the screened hybrid HSE06; DD-PBE0, an unscreened hybrid with a share of 1/ε∞ = 0.247 of exact exchange (with ε∞ from r²SCAN in our DFT code); the meta-GGA r²SCAN; or the GGA PBEsol. With less exact exchange a trapped carrier tends to spread further. The cell has 168 sites, on r²SCAN's lattice from our DFT code, with the Γ point alone, a cutoff of 405 eV and the PAW files Ga_d_GW, In_d, O and Zn_GW. The starting structure and the spin came from an earlier search over sites, shapes and spins, in r²SCAN and HSE06 in our DFT code. HSE06 relaxed it at that spin, aiming at forces under 0.05 eV/Å. Each method was then made self-consistent at that one structure and spin, from HSE06's orbitals. The contact term includes VASP's perturbative term for the core's polarisation at O, which VASP finds with a GGA's potential in every method. It leaves out the frozen core's polarisation at Ga, In and Zn. The calculation is scalar-relativistic, with no spin–orbit coupling, and so has no g shift and no orbital term. It has no vibrations either. Nuclear spins, moments and abundances are from EasySpin's table, after Stone (IAEA INDC(NDS)-0658 and 0650). For Zn the quadrupole moment is from Stone's later table (INDC(NDS)-0833).", "lab_check": "For nuclei other than transition-metal guests' own, the method passed its check against 73 measured couplings of 45 centres: HSE06's median error in a coupling's size was 7%, with 65 within 30%. DD-PBE0's was 7%, r²SCAN's 10% and PBEsol's 19%. HSE06's median error in 16 measured quadrupole couplings' sizes was 8%, and 58 of 71 centres had the point group of their source's model. Signs weren't checked, and many of the measured values were read from abstracts or from others' tables. Another 8 measured centres have no finished calculation.", "known_error": "In tests in HSE06 on a few centres, the largest coupling of the atom with the most spin changed by up to 7% in a cell twice as large (5 centres, in SiC, AlN, Si₃N₄ and HfO₂), by up to 3% with a higher cutoff and finer grids (9 centres), and by under 1% when relaxed further (10). In the first two of those tests, weaker couplings changed by up to 11% and 6%. All of those were at the Γ point. For five more centres in smaller cells of InGaZnO₄, In₂O₃ and ZnO, three of them at a mean-value point, the higher cutoff and finer grids changed none by over 4%. In narrower gaps the spin reaches further, and the errors are larger: for Se⁺ in Si, in PBEsol, 512 sites on a mesh changed the nearest Si's coupling by about 20%, and a weaker one by over a factor of two. Each PAW file was tested on a few small radicals or free ions, against all-electron X2C in PySCF in the same functional, with the coupling's operator by our own code. Each isotope below has VASP's error in a for the worst test with s-like spin, and for the worst with pure p or d spin, whose a comes from polarisation alone, where there was such a test. Those errors are percentages of the all-electron HSE06 value, and a positive one lies on the side away from zero. With p or d spin, much of r²SCAN's and PBEsol's difference from HSE06 in a is this error in the core's treatment, so b and the atoms' spins compare the functionals more fairly. The field gradients weren't tested in that way. Quadrupole couplings of B, Zn, Ga, Ge and In may be somewhat off. Searching 61 defects again, with three times the random moves, found a lower state at 7 of their 183 stable charges (4%).", "definitions": "Couplings are for H = S·A·I, with the state's whole spin S, and include the sign of the isotope's magnetic moment. The isotropic part a is the contact term. The axial part b is half of the dipolar principal value of largest size, so an axial tensor has a + 2b along its axis and a − b across it. At g = 2, 28.0 MHz splits a line by 1 mT. Vzz is the electric field gradient's principal value of largest size, and η is |Vxx − Vyy|/|Vzz|. In the methods other than HSE06, b and Vzz are from the principal values whose axes lie nearest to HSE06's. An atom's spin is the net spin, in electrons, of all the space that is nearer to it than to any other atom, so a vacancy's is shared among its neighbours. The parts by angular momentum are those within its PAW sphere, which misses much of a diffuse orbital and can take in some of a neighbour's. Places are in Å from the defect's middle. They and the axes are in the Cartesian frame of the primitive cell below. A small v is a vacancy.", "notes": ["In the search this charge was never the lowest, at any Fermi level in the gap, so it would be seen only out of equilibrium, as after light or irradiation."], "structure_in_HSE06": {"in_words": "A 5-fold site of Zn is empty.", "atoms_as_element_x_y_z_spin": ["O -0.03 -0.02 -1.99 0.84", "O 1.79 -0.96 0.45 0.01", "O 0.07 2.04 0.45 0.01", "O -1.80 -1.04 0.28 0.03", "O 0.10 0.06 2.54 0.00"]}, "spin_on_all_atoms_by_element": {"HSE06": {"Ga": 0.0, "In": -0.02, "O": 1.02, "Zn": 0.0}, "DD-PBE0": {"Ga": 0.0, "In": -0.02, "O": 1.02, "Zn": 0.0}, "r²SCAN": {"Ga": -0.01, "In": -0.02, "O": 1.0, "Zn": 0.02}, "PBEsol": {"Ga": -0.01, "In": -0.01, "O": 0.97, "Zn": 0.04}}, "isotopes": {"¹⁷O": {"I": "5/2", "γ/2π_MHz/T": -5.774, "Q_barn": -0.0256, "natural_abundance_percent": 0.038, "tests_on_radicals": {"with s-like spin": {"all_electron_a_in_HSE06_MHz": -275, "VASP's_error_percent": {"HSE06": 3, "r²SCAN": 15, "PBEsol": 6}}, "with pure p spin": {"all_electron_a_in_HSE06_MHz": -58.8, "VASP's_error_percent": {"HSE06": 5, "r²SCAN": 69, "PBEsol": 19}}, "VASP's_error_in_b_in_HSE06_percent": 2}}, "¹¹⁵In": {"I": "9/2", "γ/2π_MHz/T": 9.386, "Q_barn": 0.77, "natural_abundance_percent": 95.71, "tests_on_radicals": {"with s-like spin": {"all_electron_a_in_HSE06_MHz": 3007, "VASP's_error_percent": {"HSE06": -3, "r²SCAN": 0, "PBEsol": 1}}, "with pure p spin": {"all_electron_a_in_HSE06_MHz": -489, "VASP's_error_percent": {"HSE06": -3, "r²SCAN": 2, "PBEsol": -2}}, "VASP's_error_in_b_in_HSE06_percent": 0}}, "⁶⁹Ga": {"I": "3/2", "γ/2π_MHz/T": 10.248, "Q_barn": 0.171, "natural_abundance_percent": 60.108, "tests_on_radicals": {"with s-like spin": {"all_electron_a_in_HSE06_MHz": 1783, "VASP's_error_percent": {"HSE06": -1, "r²SCAN": -3, "PBEsol": 0}}, "with pure p spin": {"all_electron_a_in_HSE06_MHz": -310, "VASP's_error_percent": {"HSE06": 22, "r²SCAN": 31, "PBEsol": 5}}, "VASP's_error_in_b_in_HSE06_percent": -2}}, "⁶⁷Zn": {"I": "5/2", "γ/2π_MHz/T": 2.669, "Q_barn": 0.122, "natural_abundance_percent": 4.1, "tests_on_radicals": {"with s-like spin": {"all_electron_a_in_HSE06_MHz": 577, "VASP's_error_percent": {"HSE06": -2, "r²SCAN": -1, "PBEsol": 0}}, "VASP's_error_in_b_in_HSE06_percent": 3}}}, "about_the_shells": "No symmetry was imposed on the runs. The approximate point group has those of the crystal's operations that keep the nearby atoms within 0.07 Å (0.2 Å in a flexible network, if its bonds match), and the main spins and their couplings within 15%, in HSE06 or on a mesh if one was run. Spins and tensors are averaged over it, since the supercell and its k-point often have less symmetry than the defect. Where they split like nuclei by more than that, the group found is too low. A shell is the nuclei of one element that lie about as far from the defect's middle and whose principal values match within about 5% of the largest, by symmetry or by chance. Its values are their mean, and its place, neighbours and axis are those of one of them. Only the defect's own atoms, those with the most spin and the most strongly coupled are given, and none that lies nearly as close to the defect's image in the next cell. The values are for one frozen structure, whose spin can be gathered on fewer atoms than ESR finds. A real centre that hops or tunnels between like distortions shows their average, and one on another of the host's sites may differ.", "approximate_point_group": "Cs", "shells": [{"nucleus": "¹⁷O", "count": 1, "role": "the one with the most spin in HSE06", "place_Å": "-0.03 -0.02 -1.99", "neighbours": "3 In at 2.20 to 2.21 Å", "spin_on_each_atom": {"HSE06": 0.837, "DD-PBE0": 0.839, "r²SCAN": 0.649, "PBEsol": 0.478}, "spin_in_its_sphere_in_HSE06": {"s": 0.013, "p": 0.674}, "isotropic_a_MHz": {"HSE06": -51.7, "DD-PBE0": -51.1, "r²SCAN": -80.1, "PBEsol": -21.7}, "core's_part_of_a_in_HSE06_MHz": 107, "axial_b_MHz": {"HSE06": -123, "DD-PBE0": -124, "r²SCAN": -97.1, "PBEsol": -69.2}, "principal_values_in_HSE06_MHz": [-298, 71.7, 71.4], "axis_of_b_in_HSE06": "-0.09 -0.05 0.99", "quadrupole_coupling_eQVzz/h_MHz": {"HSE06": -13.6, "DD-PBE0": -13.7, "r²SCAN": -9.51, "PBEsol": -5.52}, "η_in_HSE06": 0.01}, {"nucleus": "¹¹⁵In", "count": 2, "place_Å": "0.00 1.97 -2.96", "from_the_nearest_atom_with_the_most_spin_Å": 2.21, "neighbours": "6 O at 2.13 to 2.23 Å", "spin_on_each_atom": {"HSE06": -0.006, "DD-PBE0": -0.006, "r²SCAN": -0.006, "PBEsol": -0.003}, "spin_in_its_sphere_in_HSE06": {"s": -0.007, "p": -0.006, "d": 0.004}, "isotropic_a_MHz": {"HSE06": -172, "DD-PBE0": -169, "r²SCAN": -173, "PBEsol": -128}, "axial_b_MHz": {"HSE06": 1.31, "DD-PBE0": 1.33, "r²SCAN": 1.15, "PBEsol": 0.98}, "principal_values_in_HSE06_MHz": [-175, -173, -170], "axis_of_b_in_HSE06": "0.58 0.68 -0.46", "quadrupole_coupling_eQVzz/h_MHz": {"HSE06": 191, "DD-PBE0": 191, "r²SCAN": 183, "PBEsol": 190}, "η_in_HSE06": 0.63}, {"nucleus": "¹¹⁵In", "count": 1, "place_Å": "-1.72 -1.00 -2.99", "from_the_nearest_atom_with_the_most_spin_Å": 2.2, "neighbours": "6 O at 2.13 to 2.21 Å", "spin_on_each_atom": {"HSE06": -0.006, "DD-PBE0": -0.006, "r²SCAN": -0.006, "PBEsol": -0.004}, "spin_in_its_sphere_in_HSE06": {"s": -0.005, "p": -0.006, "d": 0.002}, "isotropic_a_MHz": {"HSE06": -138, "DD-PBE0": -135, "r²SCAN": -140, "PBEsol": -116}, "axial_b_MHz": {"HSE06": -0.76, "DD-PBE0": -0.73, "r²SCAN": -1.07, "PBEsol": -0.63}, "principal_values_in_HSE06_MHz": [-139, -138, -137], "axis_of_b_in_HSE06": "0.65 0.38 0.65", "quadrupole_coupling_eQVzz/h_MHz": {"HSE06": 147, "DD-PBE0": 147, "r²SCAN": 142, "PBEsol": 148}, "η_in_HSE06": 0.31}, {"nucleus": "¹⁷O", "count": 1, "place_Å": "1.62 0.94 -3.92", "from_the_nearest_atom_with_the_most_spin_Å": 2.71, "neighbours": "1 Zn at 2.02 Å and 3 In at 2.15 to 2.19 Å", "spin_on_each_atom": {"HSE06": 0.058, "DD-PBE0": 0.058, "r²SCAN": 0.064, "PBEsol": 0.06}, "spin_in_its_sphere_in_HSE06": {"s": 0.001, "p": 0.055}, "isotropic_a_MHz": {"HSE06": -3.89, "DD-PBE0": -3.87, "r²SCAN": -3.46, "PBEsol": 1.19}, "core's_part_of_a_in_HSE06_MHz": 9.11, "axial_b_MHz": {"HSE06": -10.8, "DD-PBE0": -10.8, "r²SCAN": -11.4, "PBEsol": -10.2}, "principal_values_in_HSE06_MHz": [-25.6, 7.05, 6.86], "axis_of_b_in_HSE06": "0.68 0.39 -0.63", "quadrupole_coupling_eQVzz/h_MHz": {"HSE06": 1.08, "DD-PBE0": 1.08, "r²SCAN": 0.88, "PBEsol": 0.61}, "η_in_HSE06": 0.92}, {"nucleus": "¹⁷O", "count": 1, "place_Å": "-1.80 -1.04 0.28", "from_the_nearest_atom_with_the_most_spin_Å": 3.06, "neighbours": "2 Ga at 1.84 Å and 1 Zn at 2.16 Å", "spin_on_each_atom": {"HSE06": 0.028, "DD-PBE0": 0.027, "r²SCAN": 0.072, "PBEsol": 0.092}, "spin_in_its_sphere_in_HSE06": {"s": 0.001, "p": 0.026}, "isotropic_a_MHz": {"HSE06": -5.39, "DD-PBE0": -5.4, "r²SCAN": -9.83, "PBEsol": -4.28}, "core's_part_of_a_in_HSE06_MHz": 4.27, "axial_b_MHz": {"HSE06": -5.21, "DD-PBE0": -5.12, "r²SCAN": -12.1, "PBEsol": -14.5}, "principal_values_in_HSE06_MHz": [-15.8, -0.17, -0.17], "axis_of_b_in_HSE06": "-0.60 -0.35 0.72", "quadrupole_coupling_eQVzz/h_MHz": {"HSE06": -4.82, "DD-PBE0": -4.83, "r²SCAN": -4.22, "PBEsol": -4.08}, "η_in_HSE06": 0.59}, {"nucleus": "¹¹⁵In", "count": 1, "place_Å": "3.31 1.92 -2.95", "from_the_nearest_atom_with_the_most_spin_Å": 3.98, "neighbours": "6 O at 2.14 to 2.21 Å", "spin_on_each_atom": {"HSE06": 0.0, "DD-PBE0": 0.0, "r²SCAN": 0.0, "PBEsol": 0.0}, "spin_in_its_sphere_in_HSE06": {"s": -0.001}, "isotropic_a_MHz": {"HSE06": -14.0, "DD-PBE0": -13.5, "r²SCAN": -17.1}, "axial_b_MHz": {"HSE06": -0.23, "DD-PBE0": -0.23, "r²SCAN": -0.17, "PBEsol": -0.17}, "principal_values_in_HSE06_MHz": [-14.4, -14.0, -13.5], "quadrupole_coupling_eQVzz/h_MHz": {"HSE06": 154, "DD-PBE0": 154, "r²SCAN": 147, "PBEsol": 150}, "η_in_HSE06": 0.56}, {"nucleus": "⁶⁹Ga", "count": 2, "place_Å": "0.00 -1.89 -6.04", "from_the_nearest_atom_with_the_most_spin_Å": 4.46, "neighbours": "5 O at 1.85 to 2.18 Å", "spin_on_each_atom": {"HSE06": 0.0, "DD-PBE0": 0.0, "r²SCAN": 0.0, "PBEsol": 0.0}, "isotropic_a_MHz": {"HSE06": -6.47, "DD-PBE0": -6.28, "r²SCAN": -9.16, "PBEsol": -7.3}, "axial_b_MHz": {"HSE06": 0.4, "DD-PBE0": 0.4, "r²SCAN": 0.35, "PBEsol": 0.3}, "principal_values_in_HSE06_MHz": [-6.97, -6.76, -5.68], "axis_of_b_in_HSE06": "-0.03 0.29 0.96", "quadrupole_coupling_eQVzz/h_MHz": {"HSE06": 15.2, "DD-PBE0": 15.2, "r²SCAN": 13.7, "PBEsol": 12.0}, "η_in_HSE06": 0.22}, {"nucleus": "⁶⁷Zn", "count": 1, "place_Å": "1.64 0.94 -5.94", "from_the_nearest_atom_with_the_most_spin_Å": 4.39, "neighbours": "4 O at 1.96 to 2.02 Å", "spin_on_each_atom": {"HSE06": 0.002, "DD-PBE0": 0.002, "r²SCAN": 0.005, "PBEsol": 0.007}, "spin_in_its_sphere_in_HSE06": {"s": -0.001, "d": 0.002}, "isotropic_a_MHz": {"HSE06": -2.39, "DD-PBE0": -2.3, "r²SCAN": -4.43, "PBEsol": -3.82}, "axial_b_MHz": {"HSE06": 0.34, "DD-PBE0": 0.33, "r²SCAN": 0.74, "PBEsol": 0.95}, "principal_values_in_HSE06_MHz": [-3.0, -2.45, -1.71], "quadrupole_coupling_eQVzz/h_MHz": {"HSE06": 5.16, "DD-PBE0": 5.15, "r²SCAN": 5.08, "PBEsol": 4.85}, "η_in_HSE06": 0.19}], "agreement_between_methods": {"about": "Each is against HSE06. The overlap is 1 − Σ|s − s′|/Σ(|s| + |s′|) over all atoms, and is 1 where their spins are the same. The counts and the mean are over the shells above that have a principal value of 5 MHz or more in HSE06, and the mean is of the changes' sizes, in the principal value whose axis lies nearest to that of HSE06's largest. DD-PBE0 has nearly HSE06's share of exact exchange in this host, so their agreement is little test.", "DD-PBE0": {"overlap_of_the_atoms'_spins": 1.0, "shells_with_the_same_sign_of_a": "7 of 7", "same_strongest_shell": true, "mean_change_in_the_largest_principal_value_percent": 2}, "r²SCAN": {"overlap_of_the_atoms'_spins": 0.82, "shells_with_the_same_sign_of_a": "7 of 7", "same_strongest_shell": true, "mean_change_in_the_largest_principal_value_percent": 27}, "PBEsol": {"overlap_of_the_atoms'_spins": 0.65, "shells_with_the_same_sign_of_a": "6 of 7", "same_strongest_shell": true, "mean_change_in_the_largest_principal_value_percent": 34}}, "host_crystal": {"space_group": "P2/m", "primitive_cell_Å": ["6.6346 0.0248 0.0275", "-1.6479 2.8543 0.0000", "1.6985 0.9806 8.6074"], "supercell_matrix": [[-2, -3, 1], [0, 3, -1], [-1, -3, -1]], "nearest_image_Å": 13.2}, "run_times": ["a rough start in PBEsol or PBEsol+U, an HSE06 relaxation, and the couplings in HSE06 and then in the three other methods, in VASP (167 atoms): 6,709 s on 32 vCPUs (AMD EPYC)."]}